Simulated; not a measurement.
{"formula": "LaAu2Al", "space_group": "Pnma", "property": "electric field gradients and quadrupole couplings", "method": {"name": "r²SCAN", "program": "dft", "known_error": "These runs use's own PAW data, which differ from the ground state's."}, "notes": ["The gradients are for atoms at rest. Vzz is the tensor's principal value of largest size. A coupling is the size of eQVzz/h, for the isotope's tabulated quadrupole moment Q (Stone, IAEA, INDC(NDS)-0833, 2021).", "Spin–orbit coupling is left out, which can move the gradients at and beside Au. In our tests it moved some heavy elements' by next to nothing, and Bi's in Bi₂Se₃ by over half."], "caution": "Some of these results are doubtful; see the notes after them.", "structure": {"cell": {"a": 8.303, "b": 7.062, "c": 5.93}, "sites": [["La", "4c", 0.0497, 0.25, 0.154], ["Au", "8d", 0.1754, 0.0495, 0.6086], ["Al", "4c", 0.3827, 0.25, 0.8493]], "relaxed_in": "r²SCAN", "starting_structure": "a calculated one from the Alexandria database"}, "values": {"sites": {"La": {"Vzz_1e21_V_per_m2": -6.92, "asymmetry": 0.19, "isotope": "139La", "quadrupole_coupling_size_MHz": 34.5, "highest_NQR_line_MHz": 7.36}, "Au": {"Vzz_1e21_V_per_m2": -19.7, "asymmetry": 0.72, "Vzz_axis": "towards a neighbouring Al", "isotope": "197Au", "quadrupole_coupling_size_MHz": 260, "highest_NQR_line_MHz": 141}, "Al": {"Vzz_1e21_V_per_m2": 0.73, "asymmetry": 0.59, "isotope": "27Al", "quadrupole_coupling_size_MHz": 2.6, "highest_NQR_line_MHz": 0.737}}}, "ground_state": {"method": "r²SCAN", "program": "dft", "energy_above_hull_meV_per_atom": 65, "magnetic_order": "none"}, "notes_on_the_results": {"notes": ["By Löwdin's projections in the DFT code, Au's d orbitals hold 9.58 electrons, and dxy + dx²−y² − (dxz + dyz)/2 − dz² is +0.04, with z along the axis of Vzz. These counts move charge from anions to cations, so they compare only between sites with like neighbours, and to about 0.03 electron. A positive imbalance makes Vzz more positive, but uneven p orbitals, which aren't counted, often outweigh it.", "The gradient at Au is less sure than the known error says. Those of linear gold(I) were 11 to 38% too small, and those of square-planar gold(III) up to 1.9 mm/s off, most of all where the measured one is near zero.", "At La and Al, a coarser mesh of k-points may change the gradient by up to a quarter, or by 0.04 × 10²¹ V/m² where it is small."]}, "run_times": {"this_property": ["r²SCAN single point with electric field gradients (16 atoms, 560 k-points): 2.2 min on 4 vCPUs (Intel Xeon).", "r²SCAN single point with electric field gradients on a coarser k-mesh as a check (16 atoms, 240 k-points): 76 s on 4 vCPUs (Intel Xeon).", "r²SCAN single point (16 atoms, 240 k-points): 17 s on 16 vCPUs (AMD EPYC).", "Together these used 18 vCPU-minutes."]}}